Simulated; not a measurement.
{"formula": "MgCd2ZnO4", "space_group": "Imma", "property": "point defect", "of": {"defect": "Zn on Mg's site"}, "method": {"name": "HSE06 supercell at one k-point, with the atoms held where r²SCAN left them after a search in PBEsol, and corrected for its size", "program": "VASP 6.6.1, with our DFT code for the band gap and the permittivities, and pydefect 0.10.1 for the correction", "known_error": "This sort of defect wasn't checked systematically, but donors' levels deeper than 0.1 eV were 0.3 eV from measured ones on average, and anion vacancies' 0.5 eV."}, "notes": ["Charges from +2 to −2 were calculated, in a supercell of 96 atoms whose images lie 11.0 Å apart. There, at one mean-value k-point, away from Γ, VASP relaxed 15 defect structures with PBEsol, and then, with r²SCAN, the best at each charge that the defect held. A relaxation stops, often at its first step in the second functional, once it is predicted to gain under 4 meV more in the first or 8 meV in the second, and that gain is counted. One that runs out of steps may have up to 50 meV left. The size correction (after Kumagai and Oba) uses a static permittivity of 17.7 to 18.5 by axis.", "VASP then ran HSE06 on one of the defect's structures and on the perfect cell, with the atoms held. Those are the states that were stable in r²SCAN or might become so, and the hybrid hasn't tested any other charge. The valence-band top is the perfect cell's highest level, moved by r²SCAN's step from its k-point to the true top, and the gap of 1.9 eV is HSE06's by our DFT code.", "An electron that might trap itself beside it wasn't sought. Only the nearest neighbours are listed, so longer bonds may be left out.", "The remaining notes are on the crystal's structure and ground state.", "The gap of an oxide of Zn, Cd, In or tetravalent Sn in r²SCAN is often half the real one."], "values": {"host_band_gap_eV": 1.92, "stable_charges": [0], "transition_levels": []}, "structure": {"cell": {"a": 6.327, "b": 6.345, "c": 8.975}, "sites": [["Mg", "4c", 0.25, 0.25, 0.25], ["Cd", "4a", 0, 0, 0], ["Cd", "4d", 0.25, 0.25, 0.75], ["Zn", "4b", 0, 0, 0.5], ["O", "8h", 0, 0.0206, 0.2577], ["O", "8i", 0.2314, 0.25, 0.4894]], "relaxed_in": "r²SCAN", "starting_structure": "a calculated one from the Alexandria database"}, "ground_state": {"method": "r²SCAN", "program": "our DFT code", "energy_above_hull_meV_per_atom": 77, "magnetic_order": "none"}, "notes_on_the_results": {"notes": ["The defect is neutral at every Fermi level, with no level found in the gap. No positive state was found to be stable in the gap. No negative state was found to be stable in the gap.", "Counting from the valence-band top, the study from r²SCAN's energies, in the same gap, has no level in the gap.", "At a charge of 0, it has 6 O at 2.16 Å, where Mg had 6 O at 2.15 Å."]}, "run_times": {"this_property": ["Our DFT code, r²SCAN single point (16 atoms, 4×4×4 k-mesh): 14 s on 4 vCPUs (Intel Xeon Platinum 8488C).", "Our DFT code, HSE06 single point with band energies, 2 runs (16 atoms, 75 k-points): 45 s (bands at 3 k-points) and 59 s (bands at 1 k-point) on 16 vCPUs (AMD EPYC).", "Our DFT code, r²SCAN single point with band energies (16 atoms, 5×5×5 k-mesh, bands at 4 k-points): 6 s on 16 vCPUs (AMD EPYC).", "Our DFT code, r²SCAN DFPT Γ-point phonons, permittivity and Born charges with their ground state (16 atoms, 5×5×5 k-mesh, 7×7×7 k-mesh for the density and further k-points of its own for the field's response): 96 s on 16 vCPUs (AMD EPYC).", "pydefect, finite-size charge corrections, 16 runs: 1 to 2 s each on 4 vCPUs, summing to 29 s.", "Its runs, timed or not, include those on the perfect crystal, and the semilocal search for the defect's structures."]}}